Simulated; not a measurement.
{"formula": "Mg5TeSe4", "space_group": "I-4m2", "property": "Seebeck coefficient against doping and temperature", "of": {"carriers": "holes"}, "method": {"name": "Boltzmann equation at a constant relaxation time, on r²SCAN's bands with spin–orbit coupling and without rVV10", "program": "The DFT code and BoltzTraP2 26.3.1", "known_error": "In our only tests with gaps over 1 eV in r²SCAN, on three oxides and TiCoSb, whose gaps reach 2.2 eV, it fell short of all 14 measured coefficients, typically by a third. Our checks add no k-points between the lines that a note describes, so a value can occasionally be off by several times what they show, above all where many bands cross near an edge, as in a supercell."}, "notes": ["Each mass is that of one parabolic band with as many holes and the same conductivity or Seebeck coefficient.", "While one sign of carrier conducts, the coefficient depends on how the relaxation time changes with energy, and not on its length. The second set of values has scattering in proportion to the density of states, which in doped crystals missed measurements by more, nearly always falling short, and sometimes had the wrong sign.", "The highest power factor is sought among the dopings of 10¹⁷ to 10²¹ per cm³ that give the coefficient the carriers' own sign, and leave the Fermi level within 0.5 eV of the gap.", "Doping only moves the Fermi level in the static crystal's bands, which is crude at 10²¹ per cm³. Phonon drag and polarons are left out, and whether the crystal can be so doped or so heated isn't calculated.", "The remaining notes are on the crystal's structure and ground state.", "The gap in r²SCAN+rVV10 is typically 20 to 30% too narrow, by our tests."], "caution": "Some of these results are doubtful; see the notes after them.", "structure": {"cell": {"a": 4.274, "c": 29.988}, "sites": [["Mg", "2a", 0, 0, 0], ["Mg", "4e", 0, 0, 0.1925], ["Mg", "4e", 0, 0, 0.4041], ["Te", "2c", 0, 0.5, 0.25], ["Se", "4f", 0, 0.5, 0.048], ["Se", "4f", 0, 0.5, 0.6441]], "relaxed_in": "r²SCAN+rVV10", "starting_structure": "a calculated one, made by putting other elements into a structure from the Materials Project or the Crystallography Open Database and relaxing it with the learned potential PET-OMat"}, "values": {"net_doping_per_cm3": [1e+18, 1e+19, 1e+20, 1e+21], "seebeck_coefficient_microvolt_per_K": {"300 K": [640, 442, 247, 68], "600 K": [699, 500, 302, 100], "900 K": [723, 524, 325, 120]}, "seebeck_coefficient_with_scattering_by_density_of_states_microvolt_per_K": {"300 K": [582, 386, 207, 92], "600 K": [699, 501, 307, 129], "900 K": [738, 540, 342, 142]}, "seebeck_coefficient_by_axis_microvolt_per_K": {"a": {"300 K": [640, 442, 247, 68], "600 K": [699, 500, 302, 100], "900 K": [723, 524, 325, 120]}, "c": {"300 K": [594, 400, 237, 68], "600 K": [711, 513, 318, 135], "900 K": [785, 587, 391, 217]}}, "conductivity_over_relaxation_time_1e18_per_ohm_m_s": {"300 K": [0.032, 0.32, 3.2, 29], "600 K": [0.03, 0.3, 3.0, 27], "900 K": [0.028, 0.28, 2.8, 26]}, "conductivity_over_relaxation_time_by_axis_1e18_per_ohm_m_s": {"a": {"300 K": [0.048, 0.48, 4.8, 43], "600 K": [0.045, 0.45, 4.4, 41], "900 K": [0.042, 0.42, 4.1, 38]}, "c": {"300 K": [5.6e-05, 0.00054, 0.0046, 0.045], "600 K": [4.6e-05, 0.00046, 0.0046, 0.045], "900 K": [5.1e-05, 0.00051, 0.0051, 0.057]}}, "fermi_level_below_the_valence_band_top_eV": {"300 K": [-0.12, -0.06, 0.0, 0.12], "600 K": [-0.3, -0.18, -0.06, 0.11], "900 K": [-0.49, -0.31, -0.13, 0.1]}, "conductivity_mass_in_electron_masses": {"300 K": [0.87, 0.87, 0.88, 0.98], "600 K": [0.95, 0.95, 0.95, 1.0], "900 K": [1.0, 1.0, 1.0, 1.1]}, "seebeck_mass_in_electron_masses": {"300 K": [3.1, 3.1, 3.1, 2.3], "600 K": [2.5, 2.5, 2.4, 1.8], "900 K": [2.0, 2.0, 1.9, 1.5]}, "highest_power_factor_over_relaxation_time_1e10_W_per_m_K2_s": {"300 K": 23, "600 K": 38, "900 K": 45}, "doping_at_that_power_factor_per_cm3": {"300 K": 3e+20, "600 K": 4e+20, "900 K": 5e+20}, "seebeck_coefficient_at_that_power_factor_microvolt_per_K": {"300 K": 163, "600 K": 182, "900 K": 187}, "gap_of_these_bands_eV": 2.5}, "ground_state": {"method": "r²SCAN+rVV10", "program": "dft", "energy_above_hull_meV_per_atom": 30, "magnetic_order": "none"}, "notes_on_the_results": {"notes": ["The bands have a gap of 2.50 eV, against a gap of 2.55 eV without spin–orbit coupling.", "The sums count the calculated bands' states within 1.2 eV of the band edges, with BoltzTraP2's limit on the Fermi function's argument (fd._FD_XMAX) set to 60. For the second set, our script finds the mean squared velocity at each energy in bins of 0.005 meV, on up to eight randomly shifted k-meshes.", "BoltzTraP2 interpolated the bands from 594 k-points that symmetry leaves distinct, and misses further points near the edges by about 1 meV. The crystal's lattice planes lie up to 15.0 Å apart, so each k-point near a band edge was put on a line of 16 across the zone, at right angles to those planes. As a check, the sums were repeated with lines of half as many, and with a Fourier series that is smoother from one line to the next, each time with other random shifts. That changes the given tables of Seebeck coefficients and conductivities by 2% or less, with a coefficient's size taken as at least 86 μV/K and at most 500.", "The values without an axis are for grains of all orientations side by side. It can conduct under 5% as well along c as it does at best, so the coefficient there is of little use."]}, "run_times": {"this_property": ["r²SCAN single point, 2 runs (10 atoms): 10 s (144 k-points) and 12 s (49 k-points) on 4 vCPUs (Intel Xeon).", "r²SCAN single point with band energies, 2 runs (10 atoms, 49 k-points): 10 s (bands at 8 k-points) and 36 s (bands at 34 k-points) on 4 vCPUs.", "r²SCAN+SOC single point with band energies, 5 runs (10 atoms, 49 k-points): from 20 s (bands at 22 k-points) to 97 s (bands at 184 k-points) on 16 vCPUs, summing to 5.2 min.", "BoltzTraP2, band interpolation and Boltzmann transport, 3 runs (10 atoms, 16 bands): from 16 s (313 irreducible k-points) to 27 s (594 irreducible k-points) on 4 vCPUs (Intel Xeon), summing to 68 s.", "Together these used 93 vCPU-minutes."]}}